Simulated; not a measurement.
{"formula": "Nb8PdGe2Sb4", "space_group": "I-42m", "property": "electric field gradients and quadrupole couplings", "method": {"name": "r²SCAN", "program": "our DFT code", "known_error": "In our tests on 74 crystals, 83 quadrupole couplings of various elements lay typically 10% from the measured ones, and within 25% four times in five, though small ones can be far off."}, "notes": ["The gradients are for atoms at rest. Vzz is the tensor's principal value of largest size. A coupling is the size of eQVzz/h, for the isotope's tabulated quadrupole moment Q (Stone, IAEA, INDC(NDS)-0833, 2021).", "Spin–orbit coupling is left out, which can move the gradients at and beside Sb. In our tests it moved some heavy elements' by next to nothing, and Bi's in Bi₂Se₃ by over half.", "The gradient at Pd is what is left of large parts that cancel. In our repeats of gradients over 0.3 × 10²¹ V/m² that passed our other checks, our DFT code's and VASP's sizes differed by over a quarter at 3 of 36 sites of Pd and 12 of 55 of Pt."], "caution": "Some of these results are doubtful; see the notes after them.", "structure": {"cell": {"a": 10.525, "c": 5.04}, "sites": [["Nb", "16j", 0.0819, 0.2884, 0.2444], ["Pd", "2a", 0, 0, 0], ["Ge", "4c", 0, 0.5, 0], ["Sb", "8i", 0.1521, 0.1521, 0.7267]], "relaxed_in": "r²SCAN", "starting_structure": "a calculated one, made by putting other elements into a structure from the Materials Project or the Crystallography Open Database and relaxing it with the learned potential PET-OMat"}, "values": {"sites": {"Nb": {"Vzz_1e21_V_per_m2": 4.92, "asymmetry": 0.6, "isotope": "93Nb", "quadrupole_coupling_size_MHz": 38.0, "highest_NQR_line_MHz": 6.15}, "Pd": {"Vzz_1e21_V_per_m2": -0.89, "asymmetry": 0.0, "isotope": "105Pd", "quadrupole_coupling_size_MHz": 14.2, "highest_NQR_line_MHz": 4.25}, "Ge": {"Vzz_1e21_V_per_m2": 10.0, "asymmetry": 0.17, "isotope": "73Ge", "quadrupole_coupling_size_MHz": 47.4, "highest_NQR_line_MHz": 7.88}, "Sb": {"Vzz_1e21_V_per_m2": 5.76, "asymmetry": 0.36, "Vzz_axis": "along c", "isotope": "121Sb", "quadrupole_coupling_size_MHz": 75.6, "highest_NQR_line_MHz": 22.1}}}, "ground_state": {"method": "r²SCAN", "program": "our DFT code", "energy_above_hull_meV_per_atom": 19, "magnetic_order": "none"}, "notes_on_the_results": {"notes": ["By Löwdin's projections, Sb's p orbital along the axis of Vzz holds 1.17 electrons, and the two across it 1.18 each on average. These counts move charge from anions to cations, so they compare only between sites with like neighbours, and to about 0.03 electron. In our tests an imbalance of under 0.2 electron followed the gradient poorly.", "At Nb, Pd and Ge, a coarser mesh of k-points may change the gradient by up to a quarter, or by 0.04 × 10²¹ V/m² where it is small."]}, "run_times": {"this_property": ["Our DFT code, r²SCAN single point with electric field gradients (15 atoms, 648 k-points): 13 s on 16 vCPUs (AMD EPYC).", "Our DFT code, r²SCAN single point with electric field gradients (15 atoms, 320 k-points): 71 s on 4 vCPUs (Intel Xeon).", "Our DFT code, r²SCAN single point (15 atoms, 320 k-points): 91 s on 4 vCPUs (Intel Xeon).", "Together these used 14 vCPU-minutes."]}}